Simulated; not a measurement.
{"formula": "VWFe", "space_group": "P4/nmm", "property": "plasma frequency and Fermi velocity", "method": {"name": "r²SCAN", "program": "The DFT code and BoltzTraP2 26.3.1", "known_error": "In our tests on 28 metals, its plasma frequencies missed the measured ones by 13% in the median and were mostly too high, most of all in the magnets Fe and FeSn, at 1.7 and 2.6 times the measured."}, "notes": ["BoltzTraP2 interpolated the bands from 234 irreducible k-points. The sums over the Fermi surface are at 300 K, without spin–orbit coupling. The plasma frequency is Drude's, unscreened. All electrons are taken to have one mean free path λ, which isn't calculated. Correlations that make electrons heavier are left out.", "These are the figures of the magnetic order that is given, and can change much with that order.", "The remaining notes are on the crystal's structure and ground state.", "r²SCAN puts the magnetic metals Cr, Fe and Co too low in energy beside many of their compounds, so one that has been made can seem unstable, most of all where that element is among its competing phases.", "r²SCAN can give a metal moments that are too large, or that the real one lacks, and can choose the wrong order."], "values": {"plasma_frequency_eV": 4.87, "rms_fermi_velocity_1e5_m_per_s": 5.4, "resistivity_times_mean_free_path_1e-16_ohm_m2": 12.2, "lowest_plasma_frequency_eV": 4.38, "highest_plasma_frequency_eV": 5.1, "resistivity_times_mean_free_path_along_best_axis_1e-16_ohm_m2": 11.1, "resistivity_times_mean_free_path_along_worst_axis_1e-16_ohm_m2": 15.1, "spin_polarisation_of_current_percent": -12}, "structure": {"origin_choice": 2, "cell": {"a": 3.047, "c": 8.905}, "sites": [["V", "2c", 0.25, 0.25, 0.2345], ["W", "2c", 0.25, 0.25, 0.5907], ["Fe", "2c", 0.25, 0.25, 0.9218]], "relaxed_in": "r²SCAN", "starting_structure": "a calculated one from the Alexandria database"}, "ground_state": {"method": "r²SCAN", "program": "dft", "energy_above_hull_meV_per_atom": 54, "magnetic_order": "ferrimagnetic"}, "notes_on_the_results": {"notes": ["The plasma frequency is 5.10 eV in the ab plane and 4.38 along c, with a root mean square of 4.87.", "The resistivity times λ is 11.1 × 10⁻¹⁶ Ω m² in the ab plane and 15.1 along c, with a harmonic mean of 12.2.", "The mean plasma frequency is 3.23 eV for the majority spin and 3.65 eV for the minority spin, which add in squares. In these sums the two spins have 0.21 and 0.21 states per eV and atom, with root-mean-square velocities of 5.06 and 5.73 × 10⁵ m/s. With one relaxation time, the current's spin polarisation is 12%, in favour of the minority spin."]}, "run_times": {"this_property": ["r²SCAN single point with band energies (6 atoms, 1,024 k-points, bands at 98 k-points, spin-polarised): 37 s on 4 vCPUs (Intel Xeon).", "r²SCAN single point with band energies, 2 runs (6 atoms, 1,024 k-points, spin-polarised): 7 s (bands at 234 k-points) and 17 s (bands at 320 k-points) on 16 vCPUs.", "BoltzTraP2, band interpolation and Boltzmann transport, 2 runs (6 atoms, 12 bands): 5 s (98 irreducible k-points) and 7 s (234 irreducible k-points) on 4 vCPUs (AMD EPYC).", "Together these used 9.7 vCPU-minutes."]}}